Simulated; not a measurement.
{"formula": "Ag3PdBr7", "space_group": "Cm", "property": "band gap", "method": {"name": "HSE06, without phonons or spin–orbit coupling, but for the values that name the coupling", "program": "dft", "known_error": "In our tests on nine compounds of Pd, Pt or Ir without moments, none an oxide, fluoride or chloride, HSE06 missed the measured gap by 0.3 eV on average, either way."}, "notes": ["Coordinates of k are in the reciprocal axes of the conventional cell."], "caution": "The crystal's structure or ground state is in some doubt; see the notes after the results.", "structure": {"cell": {"a": 12.425, "b": 7.572, "c": 7.539, "beta": 120.8}, "sites": [["Ag", "2a", 0, 0, 0], ["Ag", "4b", 0.1787, 0.2634, 0.5037], ["Pd", "2a", 0.5817, 0, -0.0452], ["Br", "2a", 0.468, 0, 0.1442], ["Br", "2a", 0.7148, 0, 0.7873], ["Br", "2a", 1.0202, 0, 0.3706], ["Br", "4b", 0.2219, 0.2604, 0.1825], ["Br", "4b", 0.4407, 0.2324, 0.7122]], "relaxed_in": "r²SCAN+rVV10", "starting_structure": "a calculated one from the Alexandria database"}, "values": {"band_gap_eV": 0.82, "gap_type": "indirect", "valence_top_at": "Γ", "conduction_bottom_at": "zone-boundary point k = (1, 0, −0.5)", "least_direct_gap_eV": 1.1, "least_direct_gap_at": "zone-boundary point k = (0.5, 0.5, −0.5)", "band_gap_with_spin_orbit_eV": 0.8}, "ground_state": {"method": "r²SCAN+rVV10", "program": "dft", "energy_above_hull_meV_per_atom": 56, "band_gap_eV": 0.23, "magnetic_order": "none"}, "notes_on_the_results": {"notes": ["The gap with spin–orbit coupling is HSE06's, less the 0.02 eV that the coupling takes from the gap in r²SCAN on this structure.", "The remaining notes are on the crystal's structure and ground state.", "The crystal's relaxation moved far from the starting structure.", "The crystal's strongest bonds, judged by their lengths, formed layers before its relaxation, and now form a three-dimensional network."]}, "run_times": {"this_property": ["HSE06 single point with band energies (11 atoms, 48 k-points, bands at 3 k-points): 20 s on 16 vCPUs (AMD EPYC).", "HSE06 single point (11 atoms, 48 k-points): 33 s on 16 vCPUs (Intel Xeon).", "r²SCAN single point, 2 runs (11 atoms): 15 s (36 k-points) and 17 s (5×5×5 k-mesh) on 4 vCPUs.", "r²SCAN single point with band energies (11 atoms, 75 k-points, bands at 145 k-points): 29 s on 16 vCPUs (Intel Xeon).", "r²SCAN single point with band energies (11 atoms, 75 k-points, bands at 25 k-points): 29 s on 4 vCPUs (Intel Xeon).", "r²SCAN+SOC single point with band energies (11 atoms, 48 k-points, with a search for the band edges over many further k-points): 91 s on 16 vCPUs (Intel Xeon).", "Together these used 50 vCPU-minutes.", "Of these, the runs added for a study of the band edges with spin–orbit coupling (methods run: r²SCAN, r²SCAN+SOC) used 36 vCPU-minutes.", "A calculation may also rest on runs that weren't added for it."]}}